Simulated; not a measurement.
{"formula": "Mg2CrF6", "space_group": "P4_2/mnm", "property": "band gap and magnetic moments under pressure", "method": {"name": "r²SCAN+U (U = 1 eV on Cr), from cells of slightly less and more volume with the shape and atoms relaxed, at 0 K", "program": "dft", "known_error": "In our tests of r²SCAN on nine mostly stiff crystals without moments, the gap's dE/d ln V was on average 1.0 eV from the measured one and its dE/dP 7 meV per GPa, though a soft crystal's error per GPa can be many times that, and those tests say nothing of a magnet's slopes."}, "notes": ["The remaining notes are on the crystal's structure and ground state.", "In our tests on five chlorides and bromides, the gap in r²SCAN with a U was up to 1.5 eV too narrow. We have tested no fluoride, whose gap may be several eV too narrow.", "r²SCAN+U can choose the wrong magnetic order, or give one to a crystal that really has none."], "caution": "Some of these results are doubtful; see the notes after them.", "structure": {"cell": {"a": 4.634, "c": 9.571}, "sites": [["Mg", "4e", 0, 0, 0.332], ["Cr", "2a", 0, 0, 0], ["F", "4f", 0.3058, 0.3058, 0], ["F", "8j", 0.2976, 0.2976, 0.3229]], "relaxed_in": "r²SCAN+U (U = 1 eV on Cr)", "starting_structure": "a guess, made by putting other elements into a known structure and scaling its cell"}, "values": {"gap_slope_with_pressure_meV_per_GPa": 3.6, "gap_slope_with_log_volume_eV": -0.38, "least_direct_gap_slope_with_log_volume_eV": -0.38, "log_moment_slope_with_log_volume": 0.01, "hydrostatic_bulk_modulus_GPa": 106}, "ground_state": {"method": "r²SCAN+U", "program": "dft", "energy_above_hull_meV_per_atom": 33, "band_gap_eV": 1.78, "magnetic_order": "ferromagnetic", "kind_of_order_is_decided_in_this_method": false}, "notes_on_the_results": {"notes": ["With 2% less and more volume (steps of 0.02 in ln V), and the shape and atoms relaxed, in the same magnetic order, the pressure changes by +2.21 and −2.02 GPa, which is a bulk modulus of 106 GPa. Each 1% of volume changes a by 0.36% and c by 0.29%.", "The r²SCAN+U gap changes by +8 meV when squeezed and by −7 meV when stretched, so dE/d ln V is −0.38 eV and dE/dP is 3.6 meV per GPa.", "The gap stays direct, so the least direct gap has nearly the same slope.", "The integral of the spin density's size, which is 0.45 μB per atom, changes by −0.02% when squeezed and by +0.02% when stretched, so d ln m/d ln V is 0.01. The net moment doesn't change.", "Its elastic constants didn't settle whether the structure is mechanically stable, and these results are for it with its symmetry kept.", "A slope of under 1 eV in the volume is within the method's error, so even its sign is unsure.", "The remaining notes are on the crystal's structure and ground state.", "The lowest calculated mixture of competing phases rests on the fitted energy of Cr, with which that metal's compounds are usually off by 0.1 eV for each of its atoms, and seldom by over 0.3. Alloys and other metal-rich compounds of Cr are left out in r²SCAN+U, and one of them might lower the mixture.", "The magnetic order is undecided, since the lowest states are too close to rank with confidence.", "The gap depends on the order: in r²SCAN+U and on the same k-points, another state, with opposed spins and no net moment, has a gap that is 0.13 eV wider."]}, "run_times": {"this_property": ["r²SCAN+U relaxation in a fixed cell, 5 runs (18 atoms, 192 k-points, spin-polarised): from 11 s (1 step) to 20 s (4 steps) on 16 vCPUs (AMD EPYC), summing to 76 s.", "r²SCAN+U single point with band energies, 3 runs (18 atoms, 192 k-points, bands at 30 k-points, spin-polarised): 12 to 14 s each on 16 vCPUs (AMD EPYC), summing to 38 s.", "Together these used 30 vCPU-minutes."]}}